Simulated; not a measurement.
{"formula": "Sr2In3PaSe6", "space_group": "C2/m", "property": "effective masses", "method": {"name": "r²SCAN+rVV10 without spin–orbit coupling or phonons, as the bare bands' conductivity masses, averaged over each edge's carriers at 300 K", "program": "The DFT code and BoltzTraP2 26.3.1"}, "notes": ["A carrier's mass is the harmonic mean over directions.", "The distance to the next band is the least at one k-point, among the states within 0.1 eV of the edge.", "A density-of-states mass gives the effective density of states at 300 K, and can lie under the conductivity mass where a band isn't parabolic.", "Values are capped at 50 mₑ. A heavier mass is only rough, and the interpolation's noise can make it far too light.", "In reality an actinide's 5f bands are much changed by spin–orbit coupling and by correlation, which are left out, so the figures for any edge that is made of them are only a rough guide.", "Coordinates of k are in the reciprocal axes of the conventional cell.", "The remaining notes are on the crystal's structure and ground state.", "Few compounds of Pa have been made, so a missing competing phase is likelier than usual.", "With spin–orbit coupling a gap in r²SCAN+rVV10 is usually too narrow, so it needn't be nearer the real one than the gap without."], "caution": "Some of these results are doubtful; see the notes after them.", "values": {"electron_mass_mₑ": 27, "electron_masses_by_direction_mₑ": {"along b": 18, "at 8° from a": 25, "at 8° from the normal to the ab plane": "over 50"}, "electron_density_of_states_mass_mₑ": 15, "effective_density_of_conduction_states_at_300_K_per_cm3": 1.4e+21, "conduction_bottom_at": "zone-boundary point k = (0, 1, 0.5)", "distance_to_the_next_conduction_band_eV": 0.04, "hole_mass_mₑ": 0.63, "hole_masses_by_direction_mₑ": {"at 9° from the normal to the ab plane": 0.37, "at 9° from a": 0.93, "along b": 1.0}, "hole_density_of_states_mass_mₑ": 0.67, "effective_density_of_valence_states_at_300_K_per_cm3": 1.4e+19, "valence_top_at": "zone-boundary point k = (0, 0, 0.5)", "distance_to_the_next_valence_band_eV": 0.4}, "structure": {"cell": {"a": 7.516, "b": 12.934, "c": 7.889, "beta": 107.93}, "sites": [["Sr", "4g", 0, 0.166, 0], ["In", "2c", 0, 0, 0.5], ["In", "4h", 0, 0.3332, 0.5], ["Pa", "2b", 0, 0.5, 0], ["Se", "4i", 0.2748, 0, 0.2286], ["Se", "8j", 0.2222, 0.3501, 0.2158]], "relaxed_in": "r²SCAN+rVV10", "starting_structure": "a calculated one from the Alexandria database"}, "ground_state": {"method": "r²SCAN+rVV10", "program": "dft", "energy_above_hull_meV_per_atom": 72, "magnetic_order": "none"}, "notes_on_the_results": {"notes": ["Electrons, whose edge lies at the zone-boundary point k = (0, 1, 0.5): 18.4 mₑ along b, 25.1 at 8° from a and 53 at 8° from the normal to the ab plane, with a harmonic mean of 26.6. Their density-of-states mass, with all bands and valleys, is 14.6 mₑ. At the edge's own wavevector, the next band lies 0.27 eV higher. Among the states within 0.1 eV of the edge, that vertical distance falls to about 0.04 eV.", "HSE06 puts the conduction bottom at zone-boundary point k = (0.5, 0.5, −0.5), so the electrons' masses may differ from these.", "The remaining notes are on the crystal's structure and ground state.", "At its size, the gap in r²SCAN+rVV10 is typically 20 to 40% too narrow, by our tests, and can be under half the real one."], "on_the_method": {"known_error": "We have no test on bands as narrow as its electrons', whose masses depend strongly on the functional, and whose real carriers often hop as small polarons."}}, "run_times": {"this_property": ["r²SCAN+rVV10 single point with band energies, 6 runs (12 atoms, 3×3×3 k-mesh): from 15 s (bands at 294 k-points) to 38 s (bands at 320 k-points) on 16 vCPUs, summing to 2.4 min.", "BoltzTraP2, band interpolation and Boltzmann transport (12 atoms, 8 bands, 634 irreducible k-points): 21 s on 4 vCPUs (AMD EPYC).", "Together these used 39 vCPU-minutes."]}}